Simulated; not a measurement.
{"material": "amorphous Si₈₉La₆P₅ oxide", "family": "silicate glasses and oxynitrides", "design": {"base": "Si", "second": "La", "second_percent": 6, "third": "P", "third_percent": 5, "fourth": null, "fourth_percent": 0, "nitrogen": 0}, "nominal_atomic_percent": {"La": 2.0, "O": 66.61, "P": 1.67, "Si": 29.72}, "method": "One cell of this glass, which learned potentials quenched from the melt and DFT then relaxed. One cell's values scatter about the glass's. Springs kept the hot anions from pairing. So fast a quench leaves more disorder than a real glass has, and the composition may really crystallise or unmix. VASP then calculated the cells in r²SCAN+rVV10 at one k-point, without spin. A cell counts as relaxed if no force is over 0.15 eV/Å. A learned potential proposes how the ions follow a strain or a field, and directions in which it slides are pinned. That can leave one cell's modulus a fifth too high. The moduli are Voigt's averages, an upper bound. Neighbours are counted within 1.32 times the cation's usual distance to its three nearest anions, and their means are over the cations. The mean bond length averages each kind of bond's median. The formation energy is from the elements' crystals and molecules, whose runs had their own cutoff and k-meshes, with no correction. The electrons' responses are plain r²SCAN's. The spectrum is of independent electrons on a finer mesh, with the empty bands raised by HSE06's shift. Tauc's line is fitted where α is 30,000 to 200,000 per cm, and no gap is given where it ends well below the cells' lowest transitions. The index is at 633 nm, from ε∞ in a finite field, with that spectrum's dispersion.", "check_against_measurements": {"summary": "Against measurements on dense films and bulk glasses of oxides and oxynitrides, this method's mean error, and its root-mean-square error in a change, were: density 1% low and 5% (45 cases); Young's modulus 18% low and 21% (29 cases); index 1% high and 3% (34 cases); dielectric constant κ 3% low and 37% (76 cases); Tauc gap 13% low and 23% (31 cases, and 1 with no value). Over amorphous materials of all sorts, they were 1% high and 2% for 50 bond lengths, and 1% high and 13% for 53 coordination numbers. No formation energy or thermal conductivity was compared.", "properties": {"density": {"bar": "met", "least_change_taken_as_resolved": "12%"}, "Young's modulus": {"bar": "missed, with an error in a change of 21% (23% among films), against a bar of 11% and 64% for predicting no change", "least_change_taken_as_resolved": "26%"}, "refractive index": {"bar": "missed, with an error in a change of 4.1% among films, against a bar of 3.5% and 19% for predicting no change", "least_change_taken_as_resolved": "7%"}, "dielectric constant κ": {"bar": "missed, with an error in a change of 37% (45% among films), against a bar of 15% and 90% for predicting no change", "least_change_taken_as_resolved": "45%"}, "Tauc gap": {"bar": "missed, with an error in a change of 23%, against a bar of 9% and 39% for predicting no change", "least_change_taken_as_resolved": "26%"}, "mean bond length": {"bar": "missed, with an error in a change of 2.7% among films, against a bar of 2% and 22% for predicting no change", "least_change_taken_as_resolved": "4%"}, "mean coordination number": {"bar": "missed, with an error in a change of 13% (15% among films), against a bar of 10% and 69% for predicting no change", "least_change_taken_as_resolved": "17%"}}}, "atoms_in_the_cell": {"La": 2, "O": 68, "P": 2, "Si": 30}, "density_g_per_cm3": 2.587, "youngs_modulus_gpa": 82.386, "mean_coordination": 4.235, "mean_bond_length_angstrom": 1.719, "formation_energy_ev_per_atom": -2.948, "static_dielectric_constant": 4.552, "refractive_index": 1.517, "tauc_gap_ev": 6.983, "bulk_modulus_gpa": 44.783, "shear_modulus_gpa": 34.518, "electronic_dielectric_constant": 2.278, "hse06_gap_between_levels_at_gamma_ev": 6.06, "failures": [], "structure_from_the_learned_potential": {"cubic_cell_side_angstrom": 11.343, "positions_angstrom": {"La": [[9.6, 2.252, 9.037], [10.866, 3.526, 1.884]], "O": [[1.647, 4.596, 2.317], [6.921, 3.546, 0.434], [2.572, 6.648, 3.18], [10.093, 0.909, 1.798], [4.962, 7.37, 2.344], [11.218, 5.124, 6.752], [6.163, 10.479, 7.706], [8.215, 8.691, 6.988], [9.517, 9.748, 5.084], [2.063, 4.023, 7.051], [9.165, 7.38, 8.938], [1.707, 9.475, 4.161], [7.753, 0.095, 2.846], [5.191, 8.19, 6.491], [7.977, 5.509, 10.369], [7.266, 8.022, 10.663], [7.694, 5.289, 3.757], [3.152, 9.265, 1.896], [2.492, 1.066, 4.935], [4.195, 9.063, 8.671], [4.263, 4.77, 2.495], [5.913, 10.267, 10.298], [8.539, 2.698, 3.096], [5.754, 9.872, 1.827], [0.321, 4.081, 9.006], [9.473, 6.442, 5.252], [8.359, 9.918, 9.288], [1.438, 10.824, 8.644], [1.079, 8.947, 6.616], [2.43, 1.62, 9.902], [7.476, 1.858, 9.815], [11.332, 6.37, 1.965], [6.67, 3.311, 5.0], [7.446, 7.951, 4.603], [3.557, 3.948, 9.166], [3.067, 2.444, 2.878], [4.954, 2.207, 10.465], [0.587, 7.195, 4.456], [0.653, 2.173, 3.624], [7.968, 10.284, 0.533], [8.794, 0.199, 6.961], [2.847, 7.533, 5.721], [6.365, 1.025, 0.887], [10.575, 9.461, 8.21], [4.046, 10.597, 3.895], [4.636, 3.303, 6.8], [0.022, 4.897, 4.078], [9.036, 7.384, 2.765], [4.1, 5.789, 7.244], [3.123, 3.514, 0.405], [8.964, 5.197, 1.425], [9.655, 7.322, 0.136], [11.247, 2.624, 7.039], [9.526, 3.439, 11.103], [10.139, 0.713, 10.443], [4.486, 8.381, 11.279], [9.287, 3.886, 5.295], [9.675, 0.891, 4.488], [6.704, 1.586, 6.934], [3.89, 10.62, 6.496], [1.958, 0.225, 2.652], [0.942, 11.095, 11.318], [11.309, 11.257, 6.434], [3.326, 10.634, 10.532], [5.016, 1.333, 5.089], [7.051, 10.494, 5.407], [0.587, 2.186, 0.597], [4.768, 6.194, 4.69]], "P": [[1.97, 1.531, 3.524], [0.544, 3.888, 7.543]], "Si": [[8.506, 7.024, 10.356], [1.979, 0.056, 10.094], [1.513, 8.262, 5.225], [7.382, 9.643, 10.521], [4.642, 8.72, 1.515], [9.019, 1.076, 3.022], [0.499, 10.146, 7.512], [8.025, 3.771, 4.277], [5.729, 2.461, 5.986], [11.094, 0.84, 0.359], [4.458, 9.573, 10.181], [7.154, 0.04, 6.798], [3.475, 2.8, 10.327], [4.261, 6.905, 6.067], [9.109, 8.867, 8.314], [9.786, 6.631, 1.57], [4.144, 6.244, 3.18], [2.69, 10.163, 3.116], [8.378, 6.733, 4.091], [1.016, 6.042, 3.265], [3.896, 0.207, 5.176], [9.875, 11.221, 5.716], [6.901, 10.997, 1.528], [6.474, 2.126, 11.012], [3.035, 3.85, 1.965], [4.873, 9.571, 7.3], [10.389, 5.104, 5.37], [8.033, 9.176, 5.461], [3.591, 4.278, 7.595], [8.285, 4.358, 0.134]]}}, "structure_relaxed_by_dft": {"cubic_cell_side_angstrom": 11.338, "positions_angstrom": {"La": [[9.584, 2.262, 9.021], [10.867, 3.525, 1.876]], "O": [[1.653, 4.582, 2.343], [6.913, 3.544, 0.445], [2.582, 6.635, 3.192], [10.09, 0.904, 1.79], [4.969, 7.361, 2.346], [11.2, 5.112, 6.749], [6.159, 10.488, 7.704], [8.208, 8.691, 6.972], [9.507, 9.759, 5.068], [2.053, 4.029, 7.039], [9.151, 7.374, 8.926], [1.679, 9.46, 4.145], [7.754, 0.099, 2.856], [5.212, 8.187, 6.492], [7.982, 5.505, 10.37], [7.273, 8.025, 10.672], [7.684, 5.297, 3.743], [3.152, 9.251, 1.891], [2.491, 1.058, 4.926], [4.203, 9.05, 8.672], [4.273, 4.756, 2.501], [5.912, 10.271, 10.297], [8.537, 2.708, 3.081], [5.754, 9.87, 1.835], [0.326, 4.086, 8.999], [9.462, 6.447, 5.246], [8.347, 9.912, 9.274], [1.432, 10.82, 8.649], [1.086, 8.943, 6.619], [2.42, 1.614, 9.905], [7.467, 1.855, 9.816], [11.337, 6.366, 1.972], [6.655, 3.306, 4.977], [7.433, 7.962, 4.588], [3.548, 3.937, 9.156], [3.068, 2.431, 2.878], [4.943, 2.201, 10.468], [0.598, 7.165, 4.479], [0.654, 2.168, 3.618], [7.971, 10.292, 0.536], [8.795, 0.213, 6.949], [2.87, 7.559, 5.712], [6.36, 1.028, 0.897], [10.563, 9.464, 8.195], [4.033, 10.565, 3.903], [4.623, 3.305, 6.784], [0.011, 4.884, 4.076], [9.037, 7.388, 2.757], [4.091, 5.79, 7.239], [3.122, 3.515, 0.408], [8.972, 5.195, 1.427], [9.665, 7.318, 0.131], [11.244, 2.62, 7.042], [9.513, 3.423, 11.104], [10.155, 0.724, 10.419], [4.499, 8.374, 11.277], [9.259, 3.891, 5.298], [9.675, 0.912, 4.484], [6.704, 1.603, 6.931], [3.879, 10.609, 6.502], [1.961, 0.222, 2.649], [0.938, 11.077, 11.331], [11.313, 11.252, 6.421], [3.323, 10.622, 10.532], [5.016, 1.316, 5.09], [7.039, 10.507, 5.404], [0.596, 2.181, 0.596], [4.78, 6.187, 4.694]], "P": [[1.967, 1.525, 3.52], [0.541, 3.887, 7.538]], "Si": [[8.507, 7.024, 10.351], [1.973, 0.048, 10.102], [1.515, 8.256, 5.227], [7.383, 9.649, 10.52], [4.648, 8.712, 1.519], [9.019, 1.085, 3.016], [0.5, 10.145, 7.508], [8.01, 3.776, 4.26], [5.719, 2.462, 5.973], [11.09, 0.837, 0.36], [4.46, 9.566, 10.181], [7.152, 0.055, 6.798], [3.466, 2.796, 10.325], [4.272, 6.908, 6.066], [9.1, 8.863, 8.3], [9.795, 6.631, 1.568], [4.155, 6.233, 3.184], [2.678, 10.145, 3.11], [8.368, 6.742, 4.083], [1.024, 6.024, 3.272], [3.891, 0.194, 5.177], [9.878, 11.23, 5.706], [6.9, 10.997, 1.537], [6.463, 2.124, 11.016], [3.04, 3.839, 1.972], [4.876, 9.566, 7.301], [10.373, 5.101, 5.364], [8.021, 9.187, 5.448], [3.582, 4.279, 7.586], [8.279, 4.354, 0.145]]}}, "run_times": ["melt and quench on the learned potential PET-MAD-S 1.6 (with VASP's single points, to correct its pressure), 6 runs (99 to 102 atoms): 4,787 to 13,828 s each on 4 vCPUs (AMD EPYC, Intel Xeon).", "r²SCAN+rVV10 relaxation in VASP, 6 runs (99 to 102 atoms): 340 to 1,057 s each on 16 vCPUs (AMD EPYC, Intel Xeon).", "r²SCAN response to a field in VASP, 4 runs (101 to 102 atoms): 1,209 to 1,909 s each on 16 vCPUs (AMD EPYC, Intel Xeon).", "r²SCAN response to a field in VASP (again, by damped steps, as the Born charges had missed their sum rule), 2 runs (102 atoms): 1,024 to 2,123 s each on 16 vCPUs (AMD EPYC, Intel Xeon).", "r²SCAN+rVV10 force constants in VASP, 4 runs (101 to 102 atoms): 538 to 1,034 s each on 16 vCPUs (AMD EPYC, Intel Xeon).", "r²SCAN+rVV10 elastic constants in VASP, 6 runs (99 to 102 atoms): 1,061 to 2,544 s each on 16 vCPUs (AMD EPYC, Intel Xeon).", "HSE06 levels in VASP, 4 runs (101 to 102 atoms): 163 to 238 s each on 16 vCPUs (AMD EPYC, Intel Xeon).", "r²SCAN optical spectrum in VASP, 4 runs (101 to 102 atoms): 689 to 1,298 s each on 16 vCPUs (AMD EPYC)."]}